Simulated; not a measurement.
{"formula": "Cs5AtBr4", "space_group": "Immm", "property": "electric field gradients and quadrupole couplings", "method": {"name": "r²SCAN+rVV10", "program": "dft", "known_error": "In our tests on 74 crystals, 83 quadrupole couplings of various elements lay typically 10% from the measured ones, and within 25% four times in five, though small ones can be far off."}, "notes": ["The gradients are for atoms at rest. Vzz is the tensor's principal value of largest size. A coupling is the size of eQVzz/h, for the isotope's tabulated quadrupole moment Q (Stone, IAEA, INDC(NDS)-0833, 2021). A site's number counts its element's sites in the structure's order.", "Spin–orbit coupling is left out, which can move the gradients at and beside At. In our tests it moved some heavy elements' by next to nothing, and Bi's in Bi₂Se₃ by over half.", "We haven't compared a gradient at At with measurement, so the known error doesn't cover it.", "The remaining notes are on the crystal's structure and ground state.", "Nearly all the compounds of At from which the hull is built are copies of like elements' compounds, so a missing competing phase is likelier than usual.", "Spin–orbit coupling, left out unless a result names it, is strong in At. In our r²SCAN tests it raised four astatides' formation energies by 0.2 eV per At atom, lowered KAtF₄'s by as much, and narrowed the astatides' gaps by up to 0.9 eV.", "The gap in r²SCAN+rVV10 is typically 20 to 30% too narrow, by our tests.", "With spin–orbit coupling a gap in r²SCAN+rVV10 is usually too narrow, so it needn't be nearer the real one than the gap without."], "caution": "Some of these results are doubtful; see the notes after them.", "structure": {"cell": {"a": 5.182, "b": 7.381, "c": 25.962}, "sites": [["Cs", "2a", 0, 0, 0], ["Cs", "4i", 0, 0, 0.1972], ["Cs", "4i", 0, 0, 0.3896], ["At", "2d", 0.5, 0, 0.5], ["Br", "4j", 0.5, 0, 0.1002], ["Br", "4j", 0.5, 0, 0.2942]], "relaxed_in": "r²SCAN+rVV10", "starting_structure": "a guess, made by putting other elements into another crystal's structure, with its cell estimated from like compounds, by learned potentials and a fit to DFT's volumes"}, "values": {"sites": {"Cs1": {"Vzz_1e21_V_per_m2": -2.67, "asymmetry": 0.23, "isotope": "133Cs", "quadrupole_coupling_size_MHz": 0.222, "highest_NQR_line_MHz": 0.047}, "Cs2": {"Vzz_1e21_V_per_m2": 1.87, "asymmetry": 0.62, "isotope": "133Cs", "quadrupole_coupling_size_MHz": 0.155, "highest_NQR_line_MHz": 0.032}, "Cs3": {"Vzz_1e21_V_per_m2": -0.97, "asymmetry": 0.98, "isotope": "133Cs", "quadrupole_coupling_size_MHz": 0.081, "highest_NQR_line_MHz": 0.016}, "At": {"Vzz_1e21_V_per_m2": 7.38, "asymmetry": 0.97}, "Br1": {"Vzz_1e21_V_per_m2": 0.65, "asymmetry": 0.76, "Vzz_axis": "along b (towards a neighbouring Cs)", "isotope": "79Br", "quadrupole_coupling_size_MHz": 4.83, "highest_NQR_line_MHz": 2.64}, "Br2": {"Vzz_1e21_V_per_m2": 0.72, "asymmetry": 0.24, "Vzz_axis": "along b (towards a neighbouring Cs)", "isotope": "79Br", "quadrupole_coupling_size_MHz": 5.34, "highest_NQR_line_MHz": 2.7}}}, "ground_state": {"method": "r²SCAN+rVV10", "program": "dft", "energy_above_hull_meV_per_atom": 52, "magnetic_order": "none"}, "notes_on_the_results": {"notes": ["By Löwdin's projections, Br1's p orbital along the axis of Vzz holds 1.82 electrons, and the two across it 1.82 each on average; Br2's p orbital along the axis of Vzz holds 1.82 electrons, and the two across it 1.82 each on average. These counts move charge from anions to cations, so they compare only between sites with like neighbours, and to about 0.03 electron. In our tests an imbalance of under 0.2 electron followed the gradient poorly.", "Where the asymmetry is near 1, Vzz's sign and axis say little."]}, "run_times": {"this_property": ["r²SCAN+rVV10 single point with electric field gradients (10 atoms, 80 k-points): 46 s on 4 vCPUs (Intel Xeon).", "r²SCAN+rVV10 single point (10 atoms, 80 k-points): 61 s on 4 vCPUs (Intel Xeon).", "Together these used 7.1 vCPU-minutes."]}}